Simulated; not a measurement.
{"formula": "NiGaO3", "space_group": "P-1", "property": "effective masses", "method": {"name": "r²SCAN+U without spin–orbit coupling or phonons, as the bare bands' conductivity masses, averaged over each edge's carriers at 300 K", "program": "The DFT code and BoltzTraP2 26.3.1"}, "notes": ["A carrier's mass is the harmonic mean over directions.", "The distance to the next band is the least at one k-point, among the states within 0.1 eV of the edge.", "The moments are held in their order, which a real crystal may have lost at 300 K. Another order, even of nearly the same energy, can halve or double a heavy mass.", "These masses can depend strongly on the U, and with the same U two codes differed by a quarter in one of our tests. Real carriers in such a crystal may hop as small polarons, which are left out.", "The remaining notes are on the crystal's structure and ground state.", "In our tests on oxides, the gap in r²SCAN with a U missed measured ones by 0.5 eV on average, and was about as often too wide as too narrow.", "r²SCAN+U can choose the wrong magnetic order, or give one to a crystal that really has none."], "caution": "Some of these results are doubtful; see the notes after them.", "values": {"electron_mass_mₑ": 2.9, "electron_masses_by_direction_mₑ": {"at 29° from c": 1.6, "at 42° from a": 2.7, "at 29° from the normal to the ac plane": 18}, "electron_density_of_states_mass_mₑ": 4.8, "effective_density_of_conduction_states_at_300_K_per_cm3": 2.6e+20, "distance_to_the_next_conduction_band_of_its_spin_eV": 0.31, "hole_mass_mₑ": 4.7, "hole_masses_by_direction_mₑ": {"at 15° from the normal to the ac plane": 2.6, "at 41° from the normal to the ab plane": 6.6, "at 42° from a": 9.0}, "hole_density_of_states_mass_mₑ": 10, "effective_density_of_valence_states_at_300_K_per_cm3": 8.5e+20, "distance_to_the_next_valence_band_of_its_spin_eV": 0.01}, "structure": {"cell": {"a": 4.871, "b": 4.927, "c": 5.187, "alpha": 62.45, "beta": 89.3, "gamma": 62.32}, "sites": [["Ni", "2i", 0.1546, 0.1928, 0.4626], ["Ga", "2i", 0.3578, 0.7831, 0.0734], ["O", "2i", 0.049, 0.0075, 0.2537], ["O", "2i", 0.2529, 0.2919, 0.7481], ["O", "2i", 0.4294, 0.3167, 0.2421]], "relaxed_in": "r²SCAN+U (U = 2.4 eV on Ni)", "starting_structure": "a calculated one from the Alexandria database"}, "ground_state": {"method": "r²SCAN+U", "program": "dft", "energy_above_hull_meV_per_atom": 113, "magnetic_order": "antiferromagnetic"}, "notes_on_the_results": {"notes": ["The gap of these bands, 0.70 eV, is well under HSE06's, 2.15, but HSE06 can overstate the gaps of such compounds, so either may be the nearer.", "The magnetic cell is twice as large as the crystal's primitive cell. That folds the bands, so the next band can be the same one, brought from another wavevector."], "on_the_method": {"known_error": "We have no test on magnets or on bands as narrow as its holes', whose masses depend strongly on the functional and the U, and whose real carriers often hop as small polarons."}}, "run_times": {"this_property": ["r²SCAN+U single point with band energies, 6 runs (20 atoms, 224 k-points, spin-polarised): from 21 s (bands at 2 k-points) to 54 s (bands at 320 k-points) on 16 vCPUs (AMD EPYC), summing to 3.5 min.", "BoltzTraP2, band interpolation and Boltzmann transport (20 atoms, 8 bands, 668 irreducible k-points): 16 s on 4 vCPUs (AMD EPYC).", "Together these used 57 vCPU-minutes."]}}